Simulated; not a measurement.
{"formula": "HfTi2Mo", "space_group": "Immm", "property": "magnetic ground state among collinear orders", "method": {"name": "r²SCAN", "program": "dft", "known_error": "On metals with no moment on V to Ni or in an f shell in our tests, it told rightly whether a magnet has a net moment or is an antiferromagnet in 4 of 7, gave moments to 7 of 18 that have no magnetic order, and made weak magnets' moments several times too large. Its competing phases and elements may have used any of our builds. Put on one zero, their energies agreed within 0.13 meV per atom in nine of ten, but about one magnetic run in fifty ended in another state."}, "notes": ["The values leave out spin–orbit coupling."], "values": {"magnetic_order": "none", "kind_of_order_is_decided_in_this_method": true, "net_moment_μB_per_formula_unit": 0.0}, "structure": {"cell": {"a": 3.247, "b": 4.717, "c": 9.368}, "sites": [["Hf", "2a", 0, 0, 0], ["Ti", "4j", 0.5, 0, 0.2804], ["Mo", "2c", 0.5, 0.5, 0]], "relaxed_in": "r²SCAN", "starting_structure": "a calculated one from the Alexandria database"}, "ground_state": {"method": "r²SCAN", "program": "dft", "energy_above_hull_meV_per_atom": 19}, "notes_on_the_results": {"notes": ["No lower state came from starting with parallel or opposed spins."]}}